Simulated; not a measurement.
{"formula": "Ba2AlIr3O12", "space_group": "R-3m", "property": "band gap", "method": {"name": "HSE06, without phonons or spin–orbit coupling", "program": "dft", "known_error": "In our one test on a magnet of a 4d or 5d metal HSE06's gap was about 2 eV wider than the measured one, and in 44 magnetic insulators of 3d metals it missed by 0.7 eV on average."}, "notes": ["Whether the gap is direct is judged in the zone of the magnetic cell, which is twice as large as the crystal's primitive cell and folds its bands.", "HSE06 with spin–orbit coupling isn't set up here for magnets.", "Spin–orbit coupling, which is left out, may change this gap.", "The remaining notes are on the crystal's structure and ground state.", "Without a U, r²SCAN can turn an insulating oxide or halide with moments into a metal.", "The magnetic orders were compared without spin–orbit coupling, which is strong on Ir, and can change which is lowest.", "r²SCAN can give a metal moments that are too large, or that the real one lacks, and can choose the wrong order."], "caution": "Some of these results are doubtful; see the notes after them.", "values": {"band_gap_eV": 0.71, "gap_type": "indirect", "least_direct_gap_eV": 0.89, "band_gap_with_spin_orbit_eV": null}, "structure": {"cell": {"a": 7.112, "c": 16.808}, "sites": [["Ba", "6c", 0, 0, 0.3499], ["Al", "3a", 0, 0, 0], ["Ir", "9d", 0.5, 0, 0.5], ["O", "18h", 0.1249, 0.8751, 0.9396], ["O", "18h", 0.1318, 0.8682, 0.2014]], "relaxed_in": "r²SCAN", "starting_structure": "a calculated one from the Alexandria database"}, "ground_state": {"method": "r²SCAN", "program": "dft", "energy_above_hull_meV_per_atom": 77, "band_gap_eV": 0.0, "band_gap_with_spin_orbit_eV": 0.0, "magnetic_order": "antiferromagnetic"}, "notes_on_the_results": {"notes": ["HSE06 can hold up moments and open a false gap in a compound of a 4d or 5d metal that is really a metal, as many ruthenates and molybdates are.", "The structure was relaxed as a metal's, since r²SCAN leaves it no gap.", "The remaining notes are on the crystal's structure and ground state.", "In its magnetic order, a distortion shifts atoms by up to 0.10 Å, which is averaged out in the structure that is given.", "Spin–orbit coupling takes the ground state's density of states at the Fermi level from 0.11 to 0.19 per eV per atom."]}, "run_times": {"this_property": ["HSE06 single point with band energies, 3 runs (36 atoms, 32 k-points, spin-polarised): from 76 s to 3.4 min (both of those: bands at 2 k-points) on 32 vCPUs, summing to 7.0 min.", "PBEsol+U single point, 6 runs (36 atoms, 9 k-points, spin-polarised): 15 to 27 s each on 4 vCPUs (Intel Xeon), summing to 2.4 min.", "PBEsol+U search for the lowest filling of the orbitals (36 atoms, 9 k-points, spin-polarised, light settings): 60 s on 4 vCPUs (Intel Xeon).", "Together these used 4.0 vCPU-hours."]}}